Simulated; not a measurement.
{"series": "Core levels of the products of the adsorption of the methylchlorosilanes on bare Si(100), with buckled dimers (p(2×2))", "what_changes": "the number of Cl", "about": "These values are gathered from the members' own records, and the series may have further members that aren't given here. A pair of members is compared in the methods that have both. The methods disagree on it if two put it in opposite orders, each by more than any stated margin, and it's otherwise too close to tell if one is within that margin. Signs are counted likewise. A percentage is null where the mean size is within the margin. Agreement between methods doesn't show that they're right.", "quantities": [{"quantity": "Si 2p3/2 binding energy from the clean face's vacuum level, in eV", "methods_and_checks": ["Plane-wave PAW DFT in VASP 6.6.1, as the difference of total energies with and without a core hole, corrected on a surface for the hole's periodic images. Each functional takes the same structure, which r²SCAN+rVV10 in our DFT code relaxed, mostly from a learned potential's proposal. Each element's binding energies are tied to one measured line, so the functionals' agreement on their size shows little, and it's their changes between members that test them. The runs have a frozen core, and on our test molecules r²SCAN's 2p shifts of Al, Si, P and S were on average 6 to 7% larger than all-electron PySCF's, by up to 0.6 eV, and some metals' were off by as large a share or more. A small shift whose initial- and final-state parts nearly cancel can be off by a larger one. A member with unlike atoms of an element gives the sort that its note names. Unless the quantity names an element, that atom can be of another element from one member to the next, as the one that binds comes first. Outside metals each face has its own zero, its vacuum level, so a change of binding energy between faces includes that of their potentials, and spectra wouldn't show it as it stands. Members can differ in their site and coverage, and their own records have the known errors."], "members": [{"member": "SiMe2Cl2", "note": "2p3/2 of Si in C2H6ClSi, bonded to 2 C and Cl, and to Si of the surface; its sort is unchecked against measurements", "r²SCAN": 105.79, "HSE06": 105.82, "PBEsol": 105.72}, {"member": "SiMeCl3", "note": "2p3/2 of Si in CH3Cl2Si, bonded to C and 2 Cl, and to Si of the surface; its sort is unchecked against measurements", "r²SCAN": 106.64, "HSE06": 106.69, "PBEsol": 106.51}, {"member": "SiCl4", "note": "2p3/2 of Si in Cl3Si, bonded to 3 Cl, and to Si of the surface; its sort is unchecked against measurements", "r²SCAN": 107.37, "HSE06": 107.45, "PBEsol": 107.17}], "agreement": {"margin": 0.1, "all methods": {"on_each_member's_sign": {"agree": 3, "disagree": 0}, "on_each_pair's_order": {"agree": 3, "disagree": 0}}, "HSE06 against r²SCAN": {"on_each_member's_sign": {"agree": 3, "disagree": 0}, "on_each_pair's_order": {"agree": 3, "disagree": 0}, "mean_difference": 0.0533, "mean_absolute_difference_as_percent_of_the_mean_size": 0.1, "mean_absolute_difference_in_changes_between_members_as_percent_of_their_mean_size": 3.2}, "PBEsol against r²SCAN": {"on_each_member's_sign": {"agree": 3, "disagree": 0}, "on_each_pair's_order": {"agree": 3, "disagree": 0}, "mean_difference": -0.133, "mean_absolute_difference_as_percent_of_the_mean_size": 0.1, "mean_absolute_difference_in_changes_between_members_as_percent_of_their_mean_size": 8.2}}}, {"quantity": "shift of the named atom's line from the free molecule's, in eV", "methods_and_checks": ["Plane-wave PAW DFT in VASP 6.6.1, as the difference of total energies with and without a core hole, corrected on a surface for the hole's periodic images. Each functional takes the same structure, which r²SCAN+rVV10 in our DFT code relaxed, mostly from a learned potential's proposal. Each element's binding energies are tied to one measured line, so the functionals' agreement on their size shows little, and it's their changes between members that test them. The runs have a frozen core, and on our test molecules r²SCAN's 2p shifts of Al, Si, P and S were on average 6 to 7% larger than all-electron PySCF's, by up to 0.6 eV, and some metals' were off by as large a share or more. A small shift whose initial- and final-state parts nearly cancel can be off by a larger one. A member with unlike atoms of an element gives the sort that its note names. Unless the quantity names an element, that atom can be of another element from one member to the next, as the one that binds comes first. Outside metals each face has its own zero, its vacuum level, so a change of binding energy between faces includes that of their potentials, and spectra wouldn't show it as it stands. Members can differ in their site and coverage, and their own records have the known errors."], "members": [{"member": "SiMe2Cl2", "note": "2p3/2 of Si in C2H6ClSi, bonded to 2 C and Cl, and to Si of the surface; counted from free SiMe2Cl2's Si bonded to 2 C and 2 Cl; its sort is unchecked against measurements", "r²SCAN": -2.27, "HSE06": -2.29, "PBEsol": -2.26}, {"member": "SiMeCl3", "note": "2p3/2 of Si in CH3Cl2Si, bonded to C and 2 Cl, and to Si of the surface; counted from free SiMeCl3's Si bonded to C and 3 Cl; its sort is unchecked against measurements", "r²SCAN": -2.51, "HSE06": -2.53, "PBEsol": -2.5}, {"member": "SiCl4", "note": "2p3/2 of Si in Cl3Si, bonded to 3 Cl, and to Si of the surface; counted from free SiCl4's Si bonded to 4 Cl; its sort is unchecked against measurements", "r²SCAN": -2.83, "HSE06": -2.83, "PBEsol": -2.82}], "agreement": {"margin": 0.1, "all methods": {"on_each_member's_sign": {"agree": 3, "disagree": 0}, "on_each_pair's_order": {"agree": 3, "disagree": 0}}, "HSE06 against r²SCAN": {"on_each_member's_sign": {"agree": 3, "disagree": 0}, "on_each_pair's_order": {"agree": 3, "disagree": 0}, "mean_difference": -0.0133, "mean_absolute_difference_as_percent_of_the_mean_size": 0.5, "mean_absolute_difference_in_changes_between_members_as_percent_of_their_mean_size": 3.6}, "PBEsol against r²SCAN": {"on_each_member's_sign": {"agree": 3, "disagree": 0}, "on_each_pair's_order": {"agree": 3, "disagree": 0}, "mean_difference": 0.01, "mean_absolute_difference_as_percent_of_the_mean_size": 0.4, "mean_absolute_difference_in_changes_between_members_as_percent_of_their_mean_size": 0.0}}}, {"quantity": "Cl 2p3/2 binding energy from the clean face's vacuum level, in eV", "methods_and_checks": ["Plane-wave PAW DFT in VASP 6.6.1, as the difference of total energies with and without a core hole, corrected on a surface for the hole's periodic images. Each functional takes the same structure, which r²SCAN+rVV10 in our DFT code relaxed, mostly from a learned potential's proposal. Each element's binding energies are tied to one measured line, so the functionals' agreement on their size shows little, and it's their changes between members that test them. The runs have a frozen core, and on our test molecules r²SCAN's 2p shifts of Al, Si, P and S were on average 6 to 7% larger than all-electron PySCF's, by up to 0.6 eV, and some metals' were off by as large a share or more. A small shift whose initial- and final-state parts nearly cancel can be off by a larger one. A member with unlike atoms of an element gives the sort that its note names. Unless the quantity names an element, that atom can be of another element from one member to the next, as the one that binds comes first. Outside metals each face has its own zero, its vacuum level, so a change of binding energy between faces includes that of their potentials, and spectra wouldn't show it as it stands. Members can differ in their site and coverage, and their own records have the known errors."], "members": [{"member": "SiMe2Cl2", "note": "2p3/2 of Cl, bonded to Si of the surface; its sort is unchecked against measurements", "r²SCAN": 204.11, "HSE06": 204.05, "PBEsol": 204.05}, {"member": "SiMeCl3", "note": "2p3/2 of Cl, bonded to Si of the surface; its sort is unchecked against measurements", "r²SCAN": 204.09, "HSE06": 204.03, "PBEsol": 204.02}, {"member": "SiCl4", "note": "2p3/2 of Cl, bonded to Si of the surface; its sort is unchecked against measurements", "r²SCAN": 203.99, "HSE06": 203.93, "PBEsol": 203.93}], "agreement": {"margin": 0.1, "all methods": {"on_each_member's_sign": {"agree": 3, "disagree": 0}, "on_each_pair's_order": {"agree": 1, "disagree": 0, "too_close_to_tell": 2}}, "HSE06 against r²SCAN": {"on_each_member's_sign": {"agree": 3, "disagree": 0}, "on_each_pair's_order": {"agree": 1, "disagree": 0, "too_close_to_tell": 2}, "mean_difference": -0.06, "mean_absolute_difference_as_percent_of_the_mean_size": 0.0, "mean_absolute_difference_in_changes_between_members_as_percent_of_their_mean_size": null}, "PBEsol against r²SCAN": {"on_each_member's_sign": {"agree": 3, "disagree": 0}, "on_each_pair's_order": {"agree": 1, "disagree": 0, "too_close_to_tell": 2}, "mean_difference": -0.0633, "mean_absolute_difference_as_percent_of_the_mean_size": 0.0, "mean_absolute_difference_in_changes_between_members_as_percent_of_their_mean_size": null}}}, {"quantity": "C 1s binding energy from the clean face's vacuum level, in eV", "methods_and_checks": ["Plane-wave PAW DFT in VASP 6.6.1, as the difference of total energies with and without a core hole, corrected on a surface for the hole's periodic images. Each functional takes the same structure, which r²SCAN+rVV10 in our DFT code relaxed, mostly from a learned potential's proposal. Each element's binding energies are tied to one measured line, so the functionals' agreement on their size shows little, and it's their changes between members that test them. The runs have a frozen core, and on our test molecules r²SCAN's 2p shifts of Al, Si, P and S were on average 6 to 7% larger than all-electron PySCF's, by up to 0.6 eV, and some metals' were off by as large a share or more. A small shift whose initial- and final-state parts nearly cancel can be off by a larger one. A member with unlike atoms of an element gives the sort that its note names. Unless the quantity names an element, that atom can be of another element from one member to the next, as the one that binds comes first. Outside metals each face has its own zero, its vacuum level, so a change of binding energy between faces includes that of their potentials, and spectra wouldn't show it as it stands. Members can differ in their site and coverage, and their own records have the known errors."], "members": [{"member": "SiMe2Cl2", "note": "1s of C in C2H6ClSi, bonded to 3 H and Si; its sort is unchecked against measurements", "r²SCAN": 289.27, "HSE06": 289.27, "PBEsol": 289.24}, {"member": "SiMeCl3", "note": "1s of C in CH3Cl2Si, bonded to 3 H and Si; its sort is unchecked against measurements", "r²SCAN": 289.43, "HSE06": 289.43, "PBEsol": 289.4}], "agreement": {"margin": 0.1, "all methods": {"on_each_member's_sign": {"agree": 2, "disagree": 0}, "on_each_pair's_order": {"agree": 1, "disagree": 0}}, "HSE06 against r²SCAN": {"on_each_member's_sign": {"agree": 2, "disagree": 0}, "on_each_pair's_order": {"agree": 1, "disagree": 0}, "mean_difference": 0.0, "mean_absolute_difference_as_percent_of_the_mean_size": 0.0, "mean_absolute_difference_in_changes_between_members_as_percent_of_their_mean_size": 0.0}, "PBEsol against r²SCAN": {"on_each_member's_sign": {"agree": 2, "disagree": 0}, "on_each_pair's_order": {"agree": 1, "disagree": 0}, "mean_difference": -0.03, "mean_absolute_difference_as_percent_of_the_mean_size": 0.0, "mean_absolute_difference_in_changes_between_members_as_percent_of_their_mean_size": 0.0}}}, {"quantity": "shift from the substrate's own line, of a surface atom that the species has changed, in eV", "methods_and_checks": ["Plane-wave PAW DFT in VASP 6.6.1, as the difference of total energies with and without a core hole, corrected on a surface for the hole's periodic images. Each functional takes the same structure, which r²SCAN+rVV10 in our DFT code relaxed, mostly from a learned potential's proposal. Each element's binding energies are tied to one measured line, so the functionals' agreement on their size shows little, and it's their changes between members that test them. The runs have a frozen core, and on our test molecules r²SCAN's 2p shifts of Al, Si, P and S were on average 6 to 7% larger than all-electron PySCF's, by up to 0.6 eV, and some metals' were off by as large a share or more. A small shift whose initial- and final-state parts nearly cancel can be off by a larger one. A member with unlike atoms of an element gives the sort that its note names. Unless the quantity names an element, that atom can be of another element from one member to the next, as the one that binds comes first. Outside metals each face has its own zero, its vacuum level, so a change of binding energy between faces includes that of their potentials, and spectra wouldn't show it as it stands. Members can differ in their site and coverage, and their own records have the known errors."], "members": [{"member": "SiMe2Cl2", "note": "2p3/2 of surface Si bonded to 3 Si, and to Cl of the species; its sort is unchecked against measurements", "r²SCAN": 0.86, "HSE06": 0.88, "PBEsol": 0.78}, {"member": "SiMeCl3", "note": "2p3/2 of surface Si bonded to 3 Si, and to Cl of the species; its sort is unchecked against measurements", "r²SCAN": 0.87, "HSE06": 0.89, "PBEsol": 0.79}, {"member": "SiCl4", "note": "2p3/2 of surface Si bonded to 3 Si, and to Cl of the species; its sort is unchecked against measurements", "r²SCAN": 0.87, "HSE06": 0.88, "PBEsol": 0.78}], "agreement": {"margin": 0.1, "all methods": {"on_each_member's_sign": {"agree": 3, "disagree": 0}, "on_each_pair's_order": {"agree": 0, "disagree": 0, "too_close_to_tell": 3}}, "HSE06 against r²SCAN": {"on_each_member's_sign": {"agree": 3, "disagree": 0}, "on_each_pair's_order": {"agree": 0, "disagree": 0, "too_close_to_tell": 3}, "mean_difference": 0.0167, "mean_absolute_difference_as_percent_of_the_mean_size": 1.9, "mean_absolute_difference_in_changes_between_members_as_percent_of_their_mean_size": null}, "PBEsol against r²SCAN": {"on_each_member's_sign": {"agree": 3, "disagree": 0}, "on_each_pair's_order": {"agree": 0, "disagree": 0, "too_close_to_tell": 3}, "mean_difference": -0.0833, "mean_absolute_difference_as_percent_of_the_mean_size": 9.6, "mean_absolute_difference_in_changes_between_members_as_percent_of_their_mean_size": null}}}]}